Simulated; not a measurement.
{"formula": "MnTiO4", "space_group": "Cccm", "property": "Bader charges", "method": {"name": "r²SCAN+U (U = 1.7 eV on Mn and 1.4 eV on Ti), with Bader's analysis of the density", "program": "our DFT code", "known_error": "In our tests on over 100 crystals, our DFT code's and VASP's mean charges of an element differed by 0.01 e in the median, and by about 0.3 e at most, in perchlorates, where our DFT code's match a calculation with all the electrons."}, "notes": ["Sites are numbered by element in the order of the structure's list, and are given only where an element's atoms differ by 0.05 e or more.", "A Bader charge is not an oxidation state: in a salt it's usually smaller, and in an alloy it also counts how the atoms share the space.", "Our own script averages the atoms' charges, and gives any maximum of the density on a bond between two like atoms of a non-metal or metalloid to those atoms.", "The remaining notes are on the crystal's structure and ground state.", "In our tests on oxides, the gap in r²SCAN with a U missed measured ones by 0.5 eV on average, and was about as often too wide as too narrow.", "r²SCAN+U can choose the wrong magnetic order, or give one to a crystal that really has none."], "values": {"mean_charges_e": {"Mn": 1.97, "Ti": 2.42, "O": -1.1}, "charges_of_unlike_sites_e": {"O1": -1.13, "O2": -1.06}, "mean_basin_volumes_Å3": {"Mn": 6.6, "Ti": 6.9, "O": 13.0}}, "structure": {"cell": {"a": 5.385, "b": 8.671, "c": 5.618}, "sites": [["Mn", "4a", 0, 0, 0.25], ["Ti", "4e", 0.25, 0.25, 0], ["O", "8h", 0, 0.2192, 0.25], ["O", "8l", 0.2335, 0.0225, 0]], "relaxed_in": "r²SCAN+U (U = 1.7 eV on Mn and 1.4 eV on Ti)", "starting_structure": "a calculated one from the Open Quantum Materials Database"}, "ground_state": {"method": "r²SCAN+U", "program": "our DFT code", "energy_above_hull_meV_per_atom": 84, "magnetic_order": "antiferromagnetic"}, "notes_on_the_results": {"notes": ["The remaining notes are on the crystal's structure and ground state.", "The crystal's relaxation began in space group C2/c with 12 atoms in the primitive cell, and ended within 0.03 Å of the higher symmetry of space group Cccm.", "Another structure of this formula, one from Alexandria in space group P2_1/c, lies 65 meV per atom below the crystal."]}, "run_times": {"this_property": ["Our DFT code, r²SCAN+U single point with Bader charges (24 atoms, 150 k-points, spin-polarised): 31 s on 16 vCPUs (Intel Xeon)."]}}